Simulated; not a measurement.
{"formula": "YSb", "space_group": "Fm-3m", "property": "phonon spectrum", "method": {"name": "harmonic phonons by finite displacements in r²SCAN+rVV10", "program": "The DFT code for the forces and phonopy 4.13 for the interpolation, with our own scripts for the force constants and sums", "known_error": "In our tests on crystals that r²SCAN makes metals without moments, the entropy at 298 K was typically 2% from the measured one and at worst 13% too low (13 crystals), the highest optical frequency at Γ, without any longitudinal shift, typically 4% and at worst 14% (14), and the zone's boundary wasn't tested."}, "notes": ["The force constants are from frozen waves at 8 distinct wavevectors, on a superlattice that is at least 17 Å across.", "The electrons are smeared by 0.15 eV, which weakens any anomaly that comes from the Fermi surface.", "The sums over the modes are given whether or not the crystal survives to each temperature, and leave out anharmonicity, thermal expansion and the electrons' part.", "The k-points can move a metal's low modes far: in our tests a denser mesh raised one by half in one metal, and made a large imaginary one real in another.", "An instability that the Fermi surface causes between the calculated wavevectors could be missed, as could a weak one to a uniform strain.", "The Debye temperature is that of a Debye spectrum with the same mean frequency, and can lie far from the usual one, which rests on the sound waves.", "The dispersion's lines are in the reciprocal axes of the conventional cell, and run from Γ up to the wave that doubles the primitive cell. A point with * is interpolated, which is least sure for the lowest branches, and can make a real mode imaginary.", "The values leave out spin–orbit coupling."], "values": {"has_imaginary_modes": false, "highest_frequency_cm-1": 193, "optical_frequencies_at_gamma_cm-1": [164, 164, 164], "frequencies_at_zone_boundary_cm-1": {"X": [67, 67, 82, 157, 157, 172], "L": [121, 121, 124, 124, 143, 183]}, "dispersion_cm-1": {"(ζ, 0, 0)": {"ζ = 0": [0, 0, 0, 164, 164, 164], "ζ = 1/4*": [30, 30, 68, 165, 165, 167], "ζ = 1/2": [49, 49, 122, 153, 165, 165], "ζ = 3/4*": [62, 62, 111, 159, 160, 160], "ζ = 1": [67, 67, 82, 157, 157, 172]}, "(ζ, ζ, 0)": {"ζ = 0": [0, 0, 0, 164, 164, 164], "ζ = 1/4*": [42, 63, 82, 154, 167, 179], "ζ = 1/2": [66, 115, 131, 136, 166, 168], "ζ = 3/4*": [79, 93, 105, 149, 170, 170], "ζ = 1": [67, 67, 82, 157, 157, 172]}, "(ζ, ζ, ζ)": {"ζ = 0": [0, 0, 0, 164, 164, 164], "ζ = 1/8*": [36, 36, 51, 161, 161, 174], "ζ = 1/4": [69, 69, 93, 154, 154, 190], "ζ = 3/8*": [97, 97, 126, 142, 142, 191], "ζ = 1/2": [121, 121, 124, 124, 143, 183]}}, "density_of_states": {"bin_width_cm-1": 10, "percent_of_modes": [0, 0, 0, 1, 1, 2, 5, 7, 7, 6, 6, 6, 7, 5, 8, 10, 15, 9, 3, 0]}, "mean_frequency_cm-1": 127, "mean_frequency_by_element_cm-1": {"Y": 134, "Sb": 119}, "debye_temperature_of_the_mean_frequency_K": 243, "widest_gap_cm-1": 0, "zero_point_energy_meV_per_atom": 23.6, "vibrational_free_energy_meV_per_atom": {"50 K": 23, "100 K": 18, "200 K": -6, "298 K": -41, "600 K": -193, "1000 K": -455}, "vibrational_entropy_J_per_K_mol_atoms": {"50 K": 4.7, "100 K": 14.8, "200 K": 29.7, "298 K": 39.1, "600 K": 56.3, "1000 K": 68.9}, "isochoric_heat_capacity_J_per_K_mol_atoms": {"50 K": 9.9, "100 K": 18.8, "200 K": 23.2, "298 K": 24.1, "600 K": 24.7, "1000 K": 24.9}, "isochoric_specific_heat_at_298_K_J_per_g_K": 0.229, "mean_on_site_force_constant_N_per_m": {"Y": 102, "Sb": 112}, "rms_displacement_along_one_axis_at_298_K_Å": {"Y": 0.086, "Sb": 0.082}, "rms_displacement_along_one_axis_at_0_K_Å": {"Y": 0.04, "Sb": 0.036}}, "structure": {"cell": {"a": 6.183}, "sites": [["Y", "4a", 0, 0, 0], ["Sb", "4b", 0.5, 0.5, 0.5]], "relaxed_in": "r²SCAN+rVV10", "starting_structure": "a measured one from the Crystallography Open Database"}, "ground_state": {"method": "r²SCAN+rVV10", "program": "dft", "energy_above_hull_meV_per_atom": 0, "magnetic_order": "none"}, "notes_on_the_results": {"notes": ["The zone's boundary is listed only where a wave doubles the cell. The softest mode there has 60% of its kinetic energy on Sb and 40% on Y, and moves the atoms mostly across the wavevector.", "The spectrum has no gap wider than 6 cm⁻¹."]}, "run_times": {"this_property": ["r²SCAN+rVV10 single point (2 atoms, 16×16×16 k-mesh): 10 s on 4 vCPUs (Intel Xeon).", "r²SCAN+rVV10 single point, 11 runs: from 10 s (2 atoms, 16×16×16 k-mesh) to 1.8 min (8 atoms, 1,024 k-points) on 16 vCPUs, summing to 7.6 min.", "phonopy, phonon spectrum and thermal properties from given force constants (2 atoms): 2 s on 4 vCPUs (AMD EPYC).", "phonopy, phonon density of states from given force constants (2 atoms): 2 s on 4 vCPUs (AMD EPYC).", "phonopy, phonon dispersion from given force constants (2 atoms): 2 s on 4 vCPUs (AMD EPYC).", "Together these used 2.1 vCPU-hours."]}}